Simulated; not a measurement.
{"formula": "Sr2YMg", "space_group": "P4mm", "property": "relaxed structure and formation energy", "method": {"name": "r²SCAN", "program": "dft", "known_error": "On alloys and other crystals with few anions or none in our tests, it missed measured formation enthalpies by 0.05 eV per atom and volumes by 1.5% on average. Its competing phases and elements may have used any of our builds. Put on one zero, their energies agreed within 0.13 meV per atom in nine of ten, but about one magnetic run in fifty ended in another state."}, "notes": ["A learned potential took the relaxation's first steps, and DFT finished it. No distortion of lower symmetry was looked for, except any that an order of spins or orbitals brings, so the crystal may be unstable against one.", "The hull is built from a list of measured and predicted phases of these elements, in the same method. Most of those were relaxed by a learned potential and then loosely by DFT, which in a few left the potential's cell as it was.", "In our tests the cohesive energies of 22 transition metals missed by 0.4 eV per atom on average, and a compound carries its elements' errors in proportion.", "The states at the Fermi level are averaged over about 0.1 eV.", "A label such as Sr1 counts that element's sites, in the structure's order.", "The formation energy is relative to fcc Sr (ferromagnetic in r²SCAN, unlike the real metal; the moments lower that metal by about 8 meV per Sr atom), hcp Y (ferromagnetic in r²SCAN, unlike the real metal; the moments lower that metal by about 40 meV per Y atom) and hcp Mg.", "Our list of phases has no other structure of this formula, so none was compared.", "r²SCAN can give a metal moments that are too large, or that the real one lacks, and can choose the wrong order."], "values": {"formation_energy_eV_per_atom": 0.039, "energy_above_hull_meV_per_atom": 95, "cohesive_energy_eV_per_atom": 2.32, "band_gap_eV": 0.0, "states_at_fermi_level_per_eV_per_atom": 0.87, "unenhanced_sommerfeld_coefficient_mJ_per_K2_per_mol_of_atoms": 2.04, "density_g_per_cm3": 2.95, "volume_Å3_per_atom": 40.57, "magnetic_order": "ferromagnetic", "kind_of_order_is_decided_in_this_method": true, "net_moment_μB_per_formula_unit": 1.29, "dimensions_of_bonding": 3, "is_polar": true, "nearest_neighbours_Å": {"Y–Mg": 3.28, "Sr–Mg": 3.64, "Sr–Y": 3.9}, "neighbours": {"Sr1": "4 Mg at 3.64 Å, 1 Y at 3.90 Å and 8 Sr (4 at 4.02 and 4 at 4.45 Å)", "Sr2": "4 Y at 3.94 Å, 8 Sr (4 at 4.02 and 4 at 4.45 Å) and 1 Mg at 4.36 Å", "Y": "4 Mg at 3.28 Å, 5 Sr (1 at 3.90 and 4 at 3.94 Å) and 4 Y at 4.02 Å", "Mg": "4 Y at 3.28 Å and 4 Sr at 3.64 Å"}, "lowest_mixture_of_other_formulas": [{"formula": "YMg", "space_group": "Pm-3m", "share_of_atoms": 0.5, "formation_energy_eV_per_atom": -0.112, "structure_is_from": "the Materials Project"}, {"formula": "Sr", "share_of_atoms": 0.5}], "energy_above_that_mixture_meV_per_atom": 95}, "structure": {"cell": {"a": 4.019, "c": 10.049}, "sites": [["Sr", "1a", 0, 0, 0], ["Sr", "1b", 0.5, 0.5, 0.3405], ["Y", "1a", 0, 0, 0.612], ["Mg", "1b", 0.5, 0.5, 0.7742]], "relaxed_in": "r²SCAN", "before_relaxation": {"source": "a calculated one from the Alexandria database", "space_group": "P4mm", "cell": {"a": 3.956, "c": 10.13}, "sites": [["Sr", "1a", 0, 0, 0], ["Sr", "1b", 0.5, 0.5, 0.3327], ["Y", "1a", 0, 0, 0.607], ["Mg", "1b", 0.5, 0.5, 0.7755]]}}, "run_times": {"relaxation_and_ground_state": ["The learned potential PET-MAD, first guess at the structure, which DFT may not use (4 atoms): 48 s on 4 vCPUs (AMD EPYC).", "r²SCAN single point, 12 runs: from 10 s (4 atoms, 294 k-points, light settings) to 2.6 min (8 atoms, 144 k-points, spin-polarised, light settings) on 4 vCPUs (Intel Xeon), summing to 11 min.", "r²SCAN single point (16 atoms, 96 k-points, spin-polarised, light settings): 25 s on 16 vCPUs (AMD EPYC).", "r²SCAN relaxation (4 atoms, 256 k-points, spin-polarised, 7 steps): 87 s on 4 vCPUs (Intel Xeon).", "r²SCAN relaxation, 8 runs (spin-polarised): from 30 s (16 atoms, 60 k-points, 2 steps) to 1.7 min (8 atoms, 280 k-points, 6 steps) on 16 vCPUs, summing to 8.7 min.", "r²SCAN single point with band energies (4 atoms, 1,440 k-points, bands at 148 k-points, spin-polarised): 22 s on 16 vCPUs (AMD EPYC).", "Together these used 3.4 vCPU-hours."]}}